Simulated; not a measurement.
{"formula": "Co2Fe3P6TeO24", "space_group": "P1", "property": "effective masses", "method": {"name": "r²SCAN+U without spin–orbit coupling or phonons, as the bare bands' conductivity masses, averaged over each edge's carriers at 300 K", "program": "The DFT code and BoltzTraP2 26.3.1"}, "notes": ["A carrier's mass is the harmonic mean over directions.", "The distance to the next band is the least at one k-point, among the states within 0.1 eV of the edge.", "A density-of-states mass is that of one band with both spins which would hold as many carriers.", "The moments are held in their order, which a real crystal may have lost at 300 K. Another order, even of nearly the same energy, can halve or double a heavy mass.", "These masses can depend strongly on the U, and with the same U two codes differed by a quarter in one of our tests. Real carriers in such a crystal may hop as small polarons, which are left out.", "Coordinates of k are in the reciprocal axes of the conventional cell.", "The remaining notes are on the crystal's structure and ground state.", "In our tests on oxides, the gap in r²SCAN with a U missed measured ones by 0.5 eV on average, and was about as often too wide as too narrow.", "r²SCAN+U can choose the wrong magnetic order, or give one to a crystal that really has none.", "With a U, an order of the d orbitals can distort a crystal far more than it really does."], "caution": "Some of these results are doubtful; see the notes after them.", "structure": {"cell": {"a": 8.452, "b": 8.47, "c": 8.471, "alpha": 61.25, "beta": 61.28, "gamma": 61.28}, "sites": [["Co", "1a", 0, 0, 0], ["Co", "1a", 0.4941, 0.496, 0.4991], ["Fe", "1a", 0.1462, 0.1459, 0.1457], ["Fe", "1a", 0.3566, 0.3551, 0.3546], ["Fe", "1a", 0.8542, 0.8534, 0.8538], ["P", "1a", 0.0533, 0.7534, 0.4428], ["P", "1a", 0.2463, 0.5487, 0.9585], ["P", "1a", 0.4442, 0.0536, 0.753], ["P", "1a", 0.5493, 0.9578, 0.2466], ["P", "1a", 0.7532, 0.4432, 0.0538], ["P", "1a", 0.9598, 0.2456, 0.5492], ["Te", "1a", 0.6471, 0.645, 0.6463], ["O", "1a", 0.0757, 0.907, 0.2465], ["O", "1a", 0.0933, 0.7452, 0.93], ["O", "1a", 0.1124, 0.3151, 0.5126], ["O", "1a", 0.1905, 0.3888, 0.9906], ["O", "1a", 0.2429, 0.5889, 0.4454], ["O", "1a", 0.2467, 0.077, 0.9053], ["O", "1a", 0.3144, 0.512, 0.112], ["O", "1a", 0.3898, 0.9906, 0.1893], ["O", "1a", 0.4165, 0.5589, 0.7565], ["O", "1a", 0.4476, 0.2419, 0.5871], ["O", "1a", 0.4601, 0.9006, 0.6876], ["O", "1a", 0.5117, 0.1111, 0.3151], ["O", "1a", 0.5585, 0.7556, 0.4165], ["O", "1a", 0.5876, 0.446, 0.2418], ["O", "1a", 0.6056, 0.988, 0.8234], ["O", "1a", 0.6882, 0.4567, 0.9014], ["O", "1a", 0.7468, 0.9296, 0.0941], ["O", "1a", 0.7564, 0.4142, 0.56], ["O", "1a", 0.822, 0.6061, 0.9862], ["O", "1a", 0.9024, 0.6864, 0.4561], ["O", "1a", 0.907, 0.2471, 0.0769], ["O", "1a", 0.9328, 0.0918, 0.7457], ["O", "1a", 0.9843, 0.8225, 0.6056], ["O", "1a", 0.9936, 0.189, 0.3893]], "relaxed_in": "r²SCAN+U (U = 2.3 eV on Co and 2.5 eV on Fe)", "starting_structure": "a calculated one from the Materials Project"}, "values": {"electron_mass_mₑ": 2.2, "electron_masses_by_direction_mₑ": {"at 3° from [1−10]": 2.0, "at 22° from [11−1]": 2.1, "at 13° from [111]": 2.4}, "electron_density_of_states_mass_mₑ": 1.2, "effective_density_of_conduction_states_at_300_K_per_cm3": 3.4e+19, "conduction_bottom_at": "Γ", "distance_to_the_next_conduction_band_of_its_spin_eV": 1.49, "distance_to_the_conduction_bottom_of_the_other_spin_eV": 1.59, "hole_mass_mₑ": 7.9, "hole_masses_by_direction_mₑ": {"at 15° from [1−10]": 6.9, "at 15° from [10−1]": 7.1, "at 2° from [111]": 10}, "hole_density_of_states_mass_mₑ": 5.4, "effective_density_of_valence_states_at_300_K_per_cm3": 3.1e+20, "valence_top_at": "zone-boundary point k = (0.5, 0, 0)", "distance_to_the_next_valence_band_of_its_spin_eV": 0.67, "distance_to_the_valence_top_of_the_other_spin_eV": 0.73}, "ground_state": {"method": "r²SCAN+U", "program": "dft", "energy_above_hull_meV_per_atom": 45, "magnetic_order": "ferrimagnetic", "kind_of_order_is_decided_in_this_method": false}, "notes_on_the_results": {"notes": ["The gap of these bands, 0.57 eV, is well under HSE06's, 1.31, but HSE06 can overstate the gaps of such compounds, so either may be the nearer.", "The real crystal may be a metal, without these band edges.", "The remaining notes are on the crystal's structure and ground state.", "The crystal's structure is within 0.1 Å of space group R3.", "The crystal's relaxation began in space group R3 with 36 atoms in the primitive cell, and didn't keep that symmetry.", "The magnetic order is undecided, since the lowest states are too close to rank with confidence."], "on_the_method": {"known_error": "We have no test on magnets or on bands as narrow as its holes', whose masses depend strongly on the functional and the U, and whose real carriers often hop as small polarons."}}, "run_times": {"this_property": ["r²SCAN+U single point with band energies, 5 runs (36 atoms, 144 k-points, spin-polarised): from 2.5 min (bands at 43 k-points) to 11 min (bands at 320 k-points) on 16 vCPUs, summing to 33 min.", "BoltzTraP2, band interpolation and Boltzmann transport (36 atoms, 2 bands, 361 irreducible k-points): 4 s on 4 vCPUs (AMD EPYC).", "Together these used 8.8 vCPU-hours."]}}